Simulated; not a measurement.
{"material": "amorphous SiO₂/largely crystalline HfO₂ with an oxide layer of Ce", "family": "dipole layers between amorphous silica and largely crystalline hafnia", "design": {"dopant": "Ce", "codopant": null, "share": 50}, "added_cations_1e14_per_cm2": {"Ce": 7.26}, "method": "Learned potentials made this structure. NEP89 quenched the two films, and PET-MAD relaxed them, and then, with every mass set to 25 u, melted the middle of the stack at 5000 K, held it at 3200 K for 4.5 ps, cooled it to 1400 K in 9 ps and then to 100 K, and relaxed it. r²SCAN at 500 eV (PAW, Γ point, dipole correction) then relaxed it for up to 12 steps, towards 0.12 eV/Å. Atoms tagged 0 stayed where the potentials put them, and those tagged 2 moved as one body. The undoped stacks' and crystalline oxides' values were calculated beforehand in the DFT code, with the same PAW files. A threshold shift is the vacuum step of a blank, which is the same stack with a layer of HfO₂, less this stack's.", "check_against_measurements": "This method missed its check: for six elements, differences between mean shifts were 0.32 V off, where 0.25 was allowed and predicting no change gives 0.44. That supports a large change's direction, and not its size. The other quantities are unchecked. No measured shift was compared for Ce.", "limits": "There is no silicon channel, gate metal or fixed charge, and the layer was put at the interface by hand. The potentials have no explicit long-range electrostatics. PET-MAD's energies favour large dipoles more than r²SCAN's do, so it probably exaggerates differences between layers. The slab's free faces can set its gap. The melt's height is fixed by an assumed volume for each oxide, which the added thickness mostly repeats.", "note": "This is one small glass. Its step scatters from glass to glass by 0.6 to 1.2 V, depending on the layer, so only the mean of many is a prediction. A state's shares are as the DFT code divides it among the atoms, and another division would give other shares.", "zero_of_the_shifts": "The blank only adds HfO₂ to HfO₂, which should shift nothing, yet its vacuum step lies 0.26 ± 0.05 V from that of the stack with no layer, for an unknown cause. So the zero of these shifts is unsure by about that much, and those from the blank were mostly more negative than the measured ones.", "threshold_shift_of_all_cells_V": {"mean": -0.481, "standard_error": 0.057, "cells": 124, "mean_from_the_stack_with_no_layer": -0.22}, "r2SCAN": {"vacuum_step_hafnia_less_silica_eV": -0.584, "slab_gap_eV": 0.615, "highest_filled_state_shares": {"O": 0.95, "Si": 0.0, "Hf": 0.05, "Ce": 0.0}, "lowest_empty_state_shares": {"O": 0.03, "Si": 0.0, "Hf": 0.0, "Ce": 0.96}, "threshold_shift_V": -0.432, "largest_force_left_eV_per_angstrom": 0.056, "dopants": {"Ce": {"effective_coordination_number": 5.54, "oxygen_bond_angstrom": 2.259, "share_of_its_oxygens_on_Si": 0.38, "share_of_its_oxygens_on_Hf": 0.59}}, "Si_O_Si_bridges": 41, "oxygens_on_one_Si": 14, "O_O_bonds": 0}, "structure_from_the_learned_potentials": {"cell_angstrom": [10.5, 10.5, 30.0], "elements": "O Si O O O Si Si Si Si O O Si O O O O Si O O O O O O Si O Si O O O O O Si O O O O Si O O Si O O Si O Si Si O O O Si Si Si Si O Si Si O Si O O O Si Si O O O O O O O O O O Hf O O O Hf Hf Hf O O O Hf O O O O Hf Hf Hf Hf O Hf Hf O O O O O Hf Hf O O O Hf Hf Hf O O O O O O O Hf O O O O O O O Hf O O Hf Hf Hf O O Hf O O O O Hf O O O O O O Hf Ce Ce O O O O O Ce O O O O O Ce O O Ce O O O O Ce Ce Ce", "tags": "100111011111110000011000110101110111101010111000010100011101000001110001222211122121211111112122112221212221222211121112211212122111221122112212111111111111111111111111", "positions_angstrom": [[5.207, 10.066, 12.386], [4.524, 10.298, 6.093], [1.972, 4.996, 6.639], [3.204, 10.484, 10.036], [2.898, 6.079, 10.724], [4.194, 2.872, 12.372], [3.104, 3.962, 7.209], [2.264, 7.313, 11.48], [5.332, 10.199, 14.016], [3.073, 6.815, 15.018], [0.492, 3.381, 13.149], [1.842, 7.637, 14.392], [5.623, 2.039, 12.383], [7.314, 2.881, 10.597], [4.598, 0.019, 7.731], [3.506, 0.895, 5.43], [0.924, 6.164, 7.104], [7.426, 4.479, 6.486], [9.435, 8.549, 8.803], [1.549, 7.015, 12.89], [5.33, 8.625, 14.49], [1.912, 10.171, 7.035], [0.801, 6.593, 8.673], [9.848, 1.529, 6.437], [3.541, 9.433, 18.808], [0.401, 3.357, 11.542], [3.828, 8.836, 5.869], [8.255, 1.173, 12.306], [4.62, 3.964, 6.542], [2.94, 1.851, 12.266], [4.225, 3.849, 11.078], [10.463, 7.59, 9.661], [3.237, 8.404, 8.388], [7.493, 3.322, 13.432], [9.667, 4.307, 11.154], [6.168, 7.625, 12.28], [5.14, 8.665, 11.561], [7.57, 10.186, 7.686], [0.087, 1.841, 11.002], [2.565, 8.672, 6.913], [1.23, 8.219, 10.554], [9.697, 3.078, 6.844], [7.201, 2.395, 12.137], [4.167, 0.628, 14.624], [8.862, 5.664, 11.563], [2.15, 1.126, 6.313], [9.974, 0.565, 7.75], [9.91, 5.659, 6.72], [6.497, 2.114, 7.073], [3.021, 4.546, 10.256], [7.138, 0.727, 6.503], [9.515, 0.671, 11.432], [8.919, 4.444, 7.192], [8.658, 4.427, 8.81], [4.135, 9.626, 9.016], [7.332, 4.261, 9.747], [5.313, 8.936, 9.964], [6.484, 7.55, 13.92], [6.092, 4.233, 8.688], [10.488, 10.189, 12.259], [2.488, 2.455, 7.209], [8.942, 10.105, 8.568], [6.124, 3.7, 7.145], [1.508, 7.546, 6.43], [8.492, 1.073, 5.658], [7.39, 5.452, 10.842], [8.816, 0.131, 10.076], [9.56, 6.892, 10.774], [3.309, 4.565, 8.674], [6.03, 0.002, 5.557], [0.724, 1.404, 5.58], [1.655, 3.81, 10.637], [3.442, 2.789, 22.752], [5.192, 3.906, 23.034], [10.446, 5.316, 22.552], [5.186, 5.277, 24.502], [1.406, 6.52, 20.407], [6.894, 0.247, 20.408], [7.128, 5.26, 20.457], [6.945, 1.323, 24.143], [6.943, 0.066, 22.561], [0.025, 4.787, 18.466], [1.691, 0.027, 24.515], [8.588, 1.937, 17.442], [6.94, 8.04, 22.744], [1.82, 1.25, 16.163], [1.886, 9.449, 20.812], [2.185, 6.851, 17.661], [1.836, 8.136, 19.231], [3.208, 5.355, 20.406], [10.43, 5.067, 20.446], [3.437, 5.65, 16.595], [3.431, 5.317, 22.552], [0.272, 6.285, 17.035], [8.696, 3.905, 23.036], [8.689, 5.28, 24.503], [1.67, 4.006, 20.9], [1.537, 4.745, 16.293], [8.698, 0.027, 24.513], [5.193, 0.028, 24.516], [5.19, 9.158, 23.043], [5.231, 8.193, 18.774], [3.439, 0.065, 22.559], [7.522, 3.236, 16.185], [10.445, 2.79, 22.754], [3.436, 6.568, 24.137], [1.693, 3.907, 23.04], [3.514, 0.196, 20.425], [10.444, 0.068, 22.555], [10.439, 8.041, 22.747], [5.196, 2.47, 24.563], [1.685, 7.72, 24.567], [8.693, 4.001, 20.93], [8.708, 0.061, 16.683], [3.084, 1.522, 18.845], [3.444, 1.32, 24.143], [5.188, 1.648, 17.032], [5.149, 4.416, 20.793], [8.892, 6.447, 20.397], [1.695, 2.47, 24.57], [5.19, 7.718, 24.565], [3.752, 7.168, 19.818], [9.13, 5.512, 16.097], [6.938, 6.57, 24.132], [0.533, 7.584, 15.391], [6.935, 5.316, 22.548], [7.175, 9.318, 16.189], [8.691, 9.158, 23.039], [10.445, 1.319, 24.143], [10.216, 1.966, 18.573], [5.292, 9.324, 16.955], [8.45, 8.086, 19.323], [6.947, 2.791, 22.749], [8.686, 7.72, 24.564], [6.618, 7.082, 19.772], [5.036, 6.683, 17.41], [1.688, 9.158, 23.04], [3.438, 8.041, 22.753], [7.347, 1.699, 19.049], [6.93, 9.516, 18.824], [1.689, 5.278, 24.514], [8.694, 2.47, 24.57], [8.514, 9.427, 20.83], [10.438, 6.572, 24.137], [9.412, 4.05, 14.497], [2.162, 10.492, 11.929], [4.976, 4.252, 16.421], [3.327, 4.411, 18.582], [6.654, 0.354, 14.723], [3.529, 8.306, 11.8], [6.315, 6.13, 14.644], [1.259, 2.949, 17.665], [5.167, 1.482, 20.504], [1.995, 9.282, 14.229], [6.86, 4.451, 18.638], [1.415, 9.489, 17.368], [7.785, 8.312, 14.55], [3.552, 0.16, 16.852], [7.758, 7.67, 17.313], [5.197, 9.457, 20.817], [5.701, 2.65, 15.034], [10.04, 2.592, 16.072], [8.902, 5.775, 13.149], [4.215, 3.606, 13.799], [10.32, 7.752, 18.5], [5.135, 2.908, 18.8], [0.41, 10.066, 15.778], [6.91, 5.603, 16.692]]}, "structure_after_r2SCAN": {"cell_angstrom": [10.5, 10.5, 30.0], "elements": "O Si O O O Si Si Si Si O O Si O O O O Si O O O O O O Si O Si O O O O O Si O O O O Si O O Si O O Si O Si Si O O O Si Si Si Si O Si Si O Si O O O Si Si O O O O O O O O O O Hf O O O Hf Hf Hf O O O Hf O O O O Hf Hf Hf Hf O Hf Hf O O O O O Hf Hf O O O Hf Hf Hf O O O O O O O Hf O O O O O O O Hf O O Hf Hf Hf O O Hf O O O O Hf O O O O O O Hf Ce Ce O O O O O Ce O O O O O Ce O O Ce O O O O Ce Ce Ce", "tags": "100111011111110000011000110101110111101010111000010100011101000001110001222211122121211111112122112221212221222211121112211212122111221122112212111111111111111111111111", "positions_angstrom": [[5.116, 10.243, 12.307], [4.524, 10.298, 6.093], [1.972, 4.996, 6.639], [3.189, 10.497, 10.012], [2.831, 6.152, 10.708], [4.126, 2.988, 12.341], [3.104, 3.962, 7.209], [2.245, 7.418, 11.442], [5.238, 10.431, 13.941], [2.982, 7.142, 14.956], [0.478, 3.422, 13.15], [1.742, 7.925, 14.31], [5.575, 2.197, 12.413], [7.292, 2.953, 10.618], [4.598, 0.019, 7.731], [3.506, 0.895, 5.43], [0.924, 6.164, 7.104], [7.426, 4.479, 6.486], [9.435, 8.549, 8.803], [1.479, 7.217, 12.84], [5.249, 8.857, 14.411], [1.912, 10.171, 7.035], [0.801, 6.593, 8.673], [9.848, 1.529, 6.437], [3.349, 9.815, 18.684], [0.344, 3.428, 11.549], [3.828, 8.836, 5.869], [8.182, 1.226, 12.304], [4.62, 3.964, 6.542], [2.896, 1.955, 12.164], [4.175, 3.948, 11.046], [10.48, 7.616, 9.641], [3.237, 8.404, 8.388], [7.502, 3.444, 13.411], [9.577, 4.376, 11.257], [6.2, 7.833, 12.261], [5.119, 8.803, 11.547], [7.57, 10.186, 7.686], [-0.008, 1.936, 10.971], [2.565, 8.672, 6.913], [1.231, 8.318, 10.49], [9.697, 3.078, 6.844], [7.168, 2.489, 12.158], [4.059, 0.856, 14.508], [8.797, 5.774, 11.549], [2.15, 1.126, 6.313], [9.974, 0.565, 7.75], [9.91, 5.659, 6.72], [6.497, 2.114, 7.073], [2.954, 4.619, 10.236], [7.138, 0.727, 6.503], [9.447, 0.748, 11.417], [8.919, 4.444, 7.192], [8.658, 4.427, 8.81], [4.135, 9.626, 9.016], [7.324, 4.308, 9.738], [5.33, 8.993, 9.948], [6.435, 7.786, 13.906], [6.092, 4.233, 8.688], [10.444, 10.305, 12.266], [2.488, 2.455, 7.209], [8.942, 10.105, 8.568], [6.124, 3.7, 7.145], [1.508, 7.546, 6.43], [8.492, 1.073, 5.658], [7.36, 5.552, 10.777], [8.791, 0.15, 10.07], [9.601, 6.925, 10.766], [3.309, 4.565, 8.674], [6.03, 0.002, 5.557], [0.724, 1.404, 5.58], [1.564, 3.91, 10.607], [3.226, 3.214, 22.624], [4.976, 4.331, 22.906], [10.229, 5.741, 22.424], [4.969, 5.702, 24.374], [1.213, 6.904, 20.282], [6.679, 0.622, 20.284], [6.929, 5.684, 20.36], [6.729, 1.748, 24.015], [6.727, 0.491, 22.433], [-0.102, 5.147, 18.355], [1.475, 0.451, 24.387], [8.476, 2.249, 17.41], [6.724, 8.465, 22.616], [1.665, 1.551, 15.942], [1.678, 9.859, 20.668], [2.028, 7.218, 17.552], [1.649, 8.514, 19.123], [3.009, 5.737, 20.298], [10.233, 5.445, 20.335], [3.312, 5.987, 16.546], [3.214, 5.742, 22.424], [0.126, 6.647, 16.94], [8.48, 4.329, 22.908], [8.473, 5.704, 24.375], [1.474, 4.398, 20.768], [1.39, 5.083, 16.187], [8.482, 0.452, 24.385], [4.977, 0.452, 24.388], [4.974, 9.582, 22.915], [5.037, 8.55, 18.68], [3.223, 0.49, 22.431], [7.405, 3.536, 16.185], [10.229, 3.214, 22.626], [3.22, 6.993, 24.009], [1.477, 4.332, 22.912], [3.297, 0.595, 20.29], [10.228, 0.492, 22.427], [10.222, 8.466, 22.619], [4.98, 2.894, 24.435], [1.469, 8.145, 24.439], [8.482, 4.414, 20.804], [8.6, 0.373, 16.642], [2.864, 1.902, 18.662], [3.228, 1.745, 24.015], [5.029, 1.961, 16.918], [4.945, 4.813, 20.649], [8.716, 6.836, 20.247], [1.479, 2.894, 24.442], [4.974, 8.142, 24.437], [3.56, 7.55, 19.713], [9.027, 5.792, 16.004], [6.721, 6.995, 24.004], [0.414, 7.918, 15.267], [6.719, 5.74, 22.42], [7.034, 9.638, 16.185], [8.474, 9.582, 22.911], [10.228, 1.743, 24.015], [10.087, 2.355, 18.548], [5.112, 9.618, 16.835], [8.291, 8.486, 19.224], [6.73, 3.216, 22.621], [8.47, 8.144, 24.436], [6.444, 7.514, 19.703], [4.897, 7.008, 17.34], [1.472, 9.582, 22.912], [3.222, 8.465, 22.625], [7.173, 2.074, 18.948], [6.753, 9.903, 18.658], [1.473, 5.702, 24.386], [8.478, 2.895, 24.442], [8.303, 9.847, 20.703], [10.222, 6.996, 24.009], [9.389, 4.297, 14.445], [2.126, 10.582, 11.885], [4.835, 4.554, 16.373], [3.127, 4.772, 18.462], [6.547, 0.601, 14.659], [3.522, 8.389, 11.77], [6.198, 6.347, 14.572], [1.146, 3.31, 17.604], [4.952, 1.879, 20.328], [1.945, 9.55, 14.082], [6.69, 4.843, 18.553], [1.261, 9.851, 17.166], [7.697, 8.546, 14.594], [3.385, 0.479, 16.726], [7.627, 7.979, 17.256], [4.987, 9.864, 20.677], [5.61, 2.938, 14.998], [9.931, 2.828, 16.006], [8.784, 5.991, 13.124], [4.074, 3.769, 13.738], [10.161, 8.149, 18.368], [4.97, 3.312, 18.654], [0.249, 10.474, 15.586], [6.812, 5.929, 16.628]]}, "run_times": ["melt and quench of 2 cells with the learned potential PET-MAD, 64 runs (168 atoms): 2,114 to 5,692 s each on 4 vCPUs (AMD EPYC, Intel Xeon).", "r²SCAN relaxation, 128 runs (168 atoms): 595 to 18,327 s each on 16 vCPUs (AMD EPYC, Intel Xeon).", "HSE06 single point, 4 runs (168 atoms): 548 to 1,435 s each on 16 vCPUs (AMD EPYC, Intel Xeon)."]}